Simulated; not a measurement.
{"formula": "MnTi2(PO4)3", "space_group": "R-3c", "property": "orbital make-up of the electronic states", "method": {"name": "r²SCAN+U (U = 1.7 eV on Mn and 1.4 eV on Ti), with Löwdin's projections of the states", "program": "our DFT code", "known_error": "In our tests on eleven compounds of Cr to Ni, VASP's U, which acts on other orbitals than our DFT code's, gave the d states 1 to 9 points more of the valence edge, in one made the lowest empty state another band's, and moved the d states' centre up by up to 0.4 eV and the anion's p down by up to 0.6 in the five where those were compared, while another choice of orbitals often changes a share by 10 to 60% of itself."}, "notes": ["Our DFT code projects the states on free atoms' orbitals, made orthogonal by Löwdin's method, and our own script averages over energy, so counts and shares are approximate.", "A shell's centre is the mean energy of the middle 80% of its filled states, over all its element's atoms, and its marks are the means around their 10% and 90% points. Its count includes its share of the bonds, so a formally empty shell has one too.", "What a shell has below the lowest energy that is counted, as in the 2s bands of N, O and F, is left out, so its count can be short.", "Energies are from the valence-band top, and states are counted down to −12 eV. A shell may have gaps between its marks, so its centre is a mean and needn't be a level. Weight in a distant band can pull a mark far out, and the centre too.", "The U lowers the filled states of the shell that it acts on and raises the empty ones, so these figures depend on its size.", "The shares of the highest filled and the lowest empty state are means over any states that are degenerate with them. Those within 0.3 eV can differ, since a flatter band nearby can outweigh that state.", "The rest of the states lies in shells that aren't named, such as most elements' outer s, or in no orbital, as between the atoms. Most metals' empty p shells aren't projected on, so their neighbours' counts and shares take in part of that weight.", "The remaining notes are on the crystal's structure and ground state.", "In our tests on oxides, the gap in r²SCAN with a U missed measured ones by 0.5 eV on average, and was about as often too wide as too narrow.", "r²SCAN+U can choose the wrong magnetic order, or give one to a crystal that really has none."], "caution": "The crystal's structure or ground state is in some doubt; see the notes after the results.", "structure": {"cell": {"a": 8.623, "c": 20.936}, "sites": [["Mn", "6b", 0, 0, 0], ["Ti", "12c", 0, 0, 0.1445], ["P", "18e", 0.2934, 0, 0.25], ["O", "36f", -0.003, 0.1914, 0.1901], ["O", "36f", 0.0196, 0.1856, 0.9219]], "relaxed_in": "r²SCAN+U (U = 1.7 eV on Mn and 1.4 eV on Ti)", "starting_structure": "a calculated one from the Materials Project"}, "values": {"filled_shells": {"Mn 3d": {"electrons_per_atom": 5.1, "centre_eV": -4.23, "lower_mark_eV": -6.6, "upper_mark_eV": -2.5}, "Ti 3d": {"electrons_per_atom": 2.0, "centre_eV": -5.22, "lower_mark_eV": -9.3, "upper_mark_eV": -0.1}, "P 3p": {"electrons_per_atom": 1.0, "centre_eV": -7.94, "lower_mark_eV": -9.0, "upper_mark_eV": -5.2}, "O 2p": {"electrons_per_atom": 5.0, "centre_eV": -5.68, "lower_mark_eV": -9.2, "upper_mark_eV": -3.3}}, "shares_within_0.3_eV_of_the_valence_band_top_percent": {"Ti 3d": 85, "O 2p": 8, "P 3p": 2, "Mn 3d": 1, "the rest": 5}, "shares_within_0.3_eV_of_the_conduction_band_bottom_percent": {"Ti 3d": 80, "O 2p": 16, "Mn 3d": 1, "the rest": 4}, "shares_of_the_highest_filled_state_percent": {"Ti 3d": 85, "O 2p": 9, "P 3p": 2, "the rest": 4}, "shares_of_the_lowest_empty_state_percent": {"Ti 3d": 79, "O 2p": 15, "Mn 3d": 1, "the rest": 4}, "other_spins_edge_below_the_valence_band_top_eV": 2.31, "other_spins_edge_above_the_conduction_band_bottom_eV": 1.24, "top_and_bottom_have_opposite_spins": false}, "ground_state": {"method": "r²SCAN+U", "program": "our DFT code", "energy_above_hull_meV_per_atom": 1, "magnetic_order": "ferrimagnetic", "kind_of_order_is_decided_in_this_method": false}, "notes_on_the_results": {"notes": ["The remaining notes are on the crystal's structure and ground state.", "The magnetic order is undecided, since the lowest states are too close to rank with confidence.", "The electrons with a U may settle in several states, and this is the lowest that a search found in this cell."]}, "run_times": {"this_property": ["Our DFT code, r²SCAN+U single point with density of states (36 atoms, 4×4×4 k-mesh, 8×8×8 k-mesh for the density of states, spin-polarised): 82 s on 16 vCPUs (AMD EPYC)."]}}